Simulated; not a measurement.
{"formula": "HgCr2S4", "space_group": "Fd-3m", "property": "relaxed structure and ground state", "method": {"name": "revPBE", "program": "dft", "in_general": "The crystal is relaxed with density functional theory in a plane-wave PAW code, using revPBE, a GGA functional, with spin. DFT starts from a learned potential's guess (PET-MAD or PET-OMat) where that lies near the starting structure, and from the starting structure too where the guess goes far. A few collinear magnetic orders are tried wherever a moment survives, and the relaxation keeps the starting symmetry unless such an order lowers it. All this is at 0 K, for perfectly ordered crystals, without zero-point energy, spin–orbit coupling, a Hubbard U or long-range dispersion forces.", "caveats": ["The ground state's runs didn't search the filling of the open d or f shell, so a state of lower energy, perhaps with a gap, may have been missed."]}, "values": {"volume_Å3_per_atom": 20.2, "density_g_per_cm3": 5.08, "formation_energy_eV_per_atom": -0.516, "band_gap_eV": 0.0, "magnetic_order": "ferromagnetic", "net_spin_moment_μB_per_formula_unit": 6.0, "largest_atomic_spin_moment_μB": 2.76}, "structure": {"origin_choice": 2, "cell": {"a": 10.419}, "sites": [["Hg", "8a", 0.125, 0.125, 0.125], ["Cr", "16d", 0.5, 0.5, 0.5], ["S", "32e", 0.267, 0.267, 0.267]], "relaxed_in": "revPBE", "starting_structure": "a calculated one from the Materials Project", "before_relaxation": {"space_group": "Fd-3m", "origin_choice": 2, "cell": {"a": 10.3}, "sites": [["Hg", "8a", 0.125, 0.125, 0.125], ["Cr", "16d", 0.5, 0.5, 0.5], ["S", "32e", 0.2659, 0.2659, 0.2659]]}}, "notes_on_the_results": {"notes": ["Relaxed HgCr₂S₄: space group Fd-3m, 14 atoms in the primitive cell, 20.20 Å³ per atom, 5.08 g/cm³", "Neighbours: Hg has 4 S at 2.56 Å [HgS₄ tetrahedron]. Cr has 6 S at 2.44 Å [CrS₆ octahedron, angles 81 to 99°]. S has 3 Cr at 2.44 Å and 1 Hg at 2.56 Å. The shortest Cr–Cr distance is 3.68 Å.", "Formation energy: −0.516 eV per atom, from fcc Hg (space group Fm-3m; revPBE puts this form 1 meV per atom lower than α-Hg), antiferromagnetic bcc Cr (space group Im-3m) and orthorhombic S₈ (space group Fddd).", "Magnetism: ferromagnetic, with a net moment of 6.00 μB per formula unit (μ₀M = 0.494 T). The moments within atomic spheres, whose radii are about 0.4 of each atom's shortest bond and so grow with it, are Cr 2.76, S −0.07 μB.", "This is the lowest state found from six collinear starts. On the structure relaxed from parallel spins, rougher runs with fewer k-points give the states these energies in meV per Cr, by the share of Cr–Cr pairs that are opposed: parallel, 0; 1/4 at 3.68 Å and half at 6.38 Å, +10.5; 1/3 at 3.68 Å and 2/3 at 6.38 Å, +12.8; 2/3 at 3.68 Å and 1/3 at 6.38 Å, +41. With each relaxed and with the full k-points, the best other state lies 9.8 meV per Cr higher. The gap depends on that small lead: on the k-points of the final runs in revPBE, the opposed order at +9.8 meV per Cr has a gap of about 0.8 eV, where this one has none. The list leaves out further states, from +50 up.", "Band gap (revPBE): none, as the valence and conduction bands overlap, by at least 0.07 eV. The density of states at the Fermi level, averaged over about 0.1 eV, is under 0.02 per eV per atom. It is a half-metal: the majority spin has a gap of 0.84 eV, with the Fermi level 0.15 eV above the gap's lower edge."]}, "run_times": {"this_calculation": ["revPBE single point, 9 runs: from 6 s (14 atoms, 5×5×5 k-mesh, light settings) to 32 s (28 atoms, 64 k-points, spin-polarised, light settings) on 4 vCPUs (Intel Xeon), summing to 2.6 min.", "revPBE single point, 2 runs (28 atoms, spin-polarised): 7 s (64 k-points, light settings) and 48 s (256 k-points) on 16 vCPUs (AMD EPYC).", "revPBE relaxation, 2 runs (spin-polarised): 8 s (14 atoms, 5×5×5 k-mesh, 5 steps) and 14 s (28 atoms, 32 k-points, 4 steps) on 16 vCPUs (Intel Xeon).", "revPBE single point with band energies, 3 runs (14 atoms, 8×8×8 k-mesh, spin-polarised): from 5 s (bands at 12 k-points) to 12 s (bands at 47 k-points) on 16 vCPUs (AMD EPYC), summing to 27 s.", "revPBE single point with band energies (14 atoms, 8×8×8 k-mesh, bands at 9 k-points, spin-polarised): 21 s on 4 vCPUs (Intel Xeon).", "Together these used 39 vCPU-minutes."]}}